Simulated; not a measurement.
{"formula": "LaFe3(BO3)4", "space_group": "R32", "property": "altermagnetism and spin splitting", "method": {"name": "r²SCAN+U (U = 2.5 eV on Fe)", "program": "dft", "known_error": "Its classing of a given order agreed with a second analysis for all 137 antiferromagnets in our tests, so it is as sure as the calculated order and structure."}, "notes": ["The remaining notes are on the crystal's structure and ground state.", "In our tests on oxides, the gap in r²SCAN with a U missed measured ones by 0.5 eV on average, and was about as often too wide as too narrow.", "r²SCAN+U can choose the wrong magnetic order, or give one to a crystal that really has none."], "structure": {"cell": {"a": 9.643, "c": 7.685}, "sites": [["La", "3a", 0, 0, 0], ["Fe", "9d", 0.5506, 0, 0], ["B", "3b", 0, 0, 0.5], ["B", "9e", 0.4458, 0, 0.5], ["O", "9e", 0.5892, 0, 0.5], ["O", "9e", 0.8565, 0, 0.5], ["O", "18f", 0.0259, 0.2163, 0.1878]], "relaxed_in": "r²SCAN+U (U = 2.5 eV on Fe)", "starting_structure": "a measured one from the Crystallography Open Database"}, "values": {"is_altermagnet": false, "largest_spin_moment_within_a_sphere_μB": 4.03}, "ground_state": {"method": "r²SCAN+U", "program": "dft", "energy_above_hull_meV_per_atom": 15, "magnetic_order": "antiferromagnetic"}, "notes_on_the_results": {"notes": ["In the calculated order, spins are opposed in all of the Fe–Fe pairs at 3.21 Å and in all at 4.44 Å. The real crystal's pattern can be another.", "It isn't an altermagnet, since a translation takes one spin's atoms to the other's, which makes the two spins' bands the same at every k-point. None of the orders that were searched is one."]}}